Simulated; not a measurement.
{"formula": "GaTe", "space_group": "C2/m", "property": "the optical frequencies, with the atoms that move in each", "method": {"name": "lattice dynamics at Γ, starting from the crystal as relaxed in vdW-DF3-opt2", "program": "VASP 6.6.1", "run_in": "vdW-DF3-opt2", "as_run": ["VASP calculated the vibrations at Γ from displacements in vdW-DF3-opt2, for the relaxed crystal."], "in_general": "The harmonic frequencies at the zone centre of the primitive cell are calculated in the ground state's own method and magnetic order, for a metal or an insulator. They leave out the longitudinal shift, anharmonicity and the rest of the zone, so they can't show that a crystal is stable. Against 15 or more crystals' measurements, r²SCAN's and HSE06's highest frequency was typically 2 or 3% off, more if soft. Our DFT code gives the force constants, or VASP the forces on displaced atoms, from which our own scripts take them. The scripts impose the crystal's symmetry and the acoustic sum rule, and find the modes."}, "notes": ["VASP calculated the vibrations at Γ from displacements in vdW-DF3-opt2, for the relaxed crystal."], "structure": {"cell": {"a": 17.317, "b": 4.127, "c": 10.464, "beta": 103.27}, "sites": [["Ga", "4i", 0.0634, 0, 0.082], ["Ga", "4i", 0.2586, 0, 0.701], ["Ga", "4i", 0.364, 0, 0.5805], ["Te", "4i", 0.0379, 0, 0.3292], ["Te", "4i", 0.3435, 0, 0.3193], ["Te", "4i", 0.3417, 0, 0.9519]], "relaxed_in": "vdW-DF3-opt2", "starting_structure": "a measured one from the Crystallography Open Database"}, "values": {"lowest_optical_vibration_at_Γ_in_cm⁻¹": 39, "highest_vibration_at_Γ_without_the_longitudinal_shift_in_cm⁻¹": 270}, "notes_on_the_results": {"notes": ["Optical vibrations at Γ in cm⁻¹, each with the element that has the largest share of its kinetic energy: 39 (63% Te), 39 (63% Te), 39 (64% Te), 47 (64% Te), 49 (71% Te), 53 (61% Te), 60 (64% Te), 62 (60% Te), 64 (61% Te), 71 (66% Te), 84 (55% Te), 88 (81% Te), 102 (94% Te), 108 (96% Te), 109 (92% Te), 131 (53% Te), 143 (58% Te), 150 (58% Ga), 156 (64% Ga), 158 (63% Ga), 162 (62% Ga), 162 (63% Ga), 166 (64% Ga), 167 (63% Ga), 171 (70% Ga), 187 (71% Ga), 195 (70% Ga), 199 (75% Ga), 202 (73% Ga), 205 (80% Ga), 253 (96% Ga), 262 (95% Ga), 270 (93% Ga). In a polar crystal these are the transverse frequencies.", "Each element's frequency in cm⁻¹, if one of its atoms moved in every primitive cell, all in step, with the other atoms held, as a root mean square over sites and directions: Ga 168 and Te 110. The root mean square of all the frequencies at Γ, with the three acoustic ones as zero, is 142 cm⁻¹."]}, "run_times": {"this_calculation": ["VASP, vdW-DF3-opt2 forces in one displaced cell for Γ phonons, 48 runs (12 atoms): from 2.1 min (120 k-points) to 20 min (480 k-points) on 16 vCPUs, summing to 5.6 h."]}}